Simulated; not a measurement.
{"formula": "Mg2Ga3Al3", "space_group": "Pmmm", "property": "optical response and colour of a metal", "method": {"name": "r²SCAN", "program": "dft", "known_error": "In our tests on 21 metals, its reflectance near 633 nm missed the measured one by 4 percentage points in the median, but by 19 to 28 in copper, TiN and AuAl₂, and in an earlier test by 38 in VN."}, "notes": ["The spectrum is that of independent particles, without local fields or spin–orbit coupling. The free electrons' damping isn't calculated, but taken as 0.1 eV. The transitions between bands are smeared by 0.1 eV, and their lifetimes, which would smooth peaks and dips, are left out.", "A reflectance is a flat surface's at normal incidence, and the colour is that of its mirror reflection in daylight. They and ε are means over polarisations. The film is free-standing and has that mean ε, and the sunlight is AM1.5G. The sphere is far smaller than the wavelength, and a value for a range is a mean over photon energy.", "The lowest plasmon is taken as the first energy at which ε₁ rises through zero with an ε₂ under 2, or under 5 if that zero is sharp. The strongest peak of energy loss can lie far higher. Over 8 eV ε₁ often grazes zero, so the plasmon can be many eV wide, and another zero could have counted. Its energy hasn't been tested against measurement."], "values": {"unscreened_plasma_energy_of_free_electrons_eV": 9.54, "least_unscreened_plasma_energy_over_polarisations_eV": 9.4, "polarisation_of_plasmon_and_onset": "none, as they are those of the mean ε", "lowest_plasmon_eV": 14.18, "interband_onset_eV": null, "reflectance_percent": {"450 nm": 87, "550 nm": 86, "633 nm": 85, "650 nm": 85}, "permittivity_at_633_nm": {"ε1": -43, "ε2": 32}, "interband_ε2": {"0.5 eV": 103, "0.75 eV": 58, "1 eV": 47, "1.25 eV": 53, "1.5 eV": 46, "2 eV": 30, "3 eV": 8.6, "5 eV": 1.6}, "plasmonic_quality_−ε1/ε2_at_633_nm": 1.4, "colour_CIELAB": {"L*": 94, "a*": -1, "b*": -1, "C*": 1}, "sunlight_absorbed_by_an_opaque_piece_percent": 13, "daylight_through_a_10_nm_film_percent": 9, "width_of_hyperbolic_range_eV": 0.0, "absorption_of_a_small_sphere_in_water_um2_per_um3": {"400 to 700 nm": 3.9, "700 to 1350 nm": 1.4}, "mean_interband_ε2_from_800_to_2500_nm": 56}, "structure": {"cell": {"a": 4.014, "b": 4.102, "c": 8.435}, "sites": [["Mg", "2q", 0, 0, 0.2465], ["Ga", "1b", 0.5, 0, 0], ["Ga", "2t", 0.5, 0.5, 0.2581], ["Al", "1d", 0.5, 0, 0.5], ["Al", "1e", 0, 0.5, 0], ["Al", "1g", 0, 0.5, 0.5]], "relaxed_in": "r²SCAN", "starting_structure": "a calculated one from the Alexandria database"}, "ground_state": {"method": "r²SCAN", "program": "dft", "energy_above_hull_meV_per_atom": 85, "magnetic_order": "none"}, "notes_on_the_results": {"notes": ["The free electrons' plasma energy is 9.54 eV (9.5 along a, 9.4 along b and 9.7 along c). With the transitions between bands, the lowest plasmon lies at 14.18 eV, where the mean ε₁ rises through zero and ε₂, with the free electrons' part, is 0.06.", "The mean ε₂ of the transitions between bands is already over 1 at 0.3 eV, the lowest energy that is looked at, so no onset is given. A clear window, in which it stays under 1 just above the plasmon, is looked for only where the plasmon lies under 5 eV.", "At 633 nm, depending on the polarisation, it reflects 81% along a, 85% along b and 88% along c, a contrast of 6 points by the unrounded values.", "The absorption of a small sphere of it in water has no strong, clear peak between 0.5 and 5 eV, but rises to 36 μm² per μm³ by 5 eV. The sphere's plasmon needs ε₁ near −3.5 and a small ε₂."]}, "run_times": {"this_property": ["r²SCAN single point with independent-particle optics (8 atoms, 448 k-points, 224-point k-mesh for the optics, 79 bands, k·p interpolation between the k-points): 71 s on 4 vCPUs (AMD EPYC)."]}}